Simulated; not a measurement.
{"formula": "CaBiInCl6", "space_group": "P-31c", "property": "effective masses", "method": {"name": "r²SCAN+rVV10 without spin–orbit coupling or phonons, as the bare bands' conductivity masses, averaged over each edge's carriers at 300 K", "program": "The DFT code and BoltzTraP2 26.3.1", "known_error": "Without spin–orbit coupling, masses in compounds of Tl, Pb, Bi, Po or At can be far off, and in our tests on two lead chalcogenides were about four times the measured ones or more."}, "notes": ["A carrier's mass is the harmonic mean over directions.", "The distance to the next band is the least at one k-point, among the states within 0.1 eV of the edge.", "Spin–orbit coupling on its heavy atoms can change the masses markedly.", "Coordinates of k are in the reciprocal axes of the conventional cell.", "The remaining notes are on the crystal's structure and ground state.", "Without spin–orbit coupling, the gap in r²SCAN+rVV10 of a compound of Pb, Bi or Po can be far wider than the real one, as it is in PbTe and Bi₂Te₃.", "With spin–orbit coupling a gap in r²SCAN+rVV10 is usually too narrow, so it needn't be nearer the real one than the gap without."], "caution": "Some of these results are doubtful; see the notes after them.", "structure": {"cell": {"a": 7.107, "c": 12.985}, "sites": [["Ca", "2c", "1/3", "2/3", 0.25], ["Bi", "2d", "2/3", "1/3", 0.25], ["In", "2b", 0, 0, 0], ["Cl", "12i", 0.0013, 0.3703, 0.6314]], "relaxed_in": "r²SCAN+rVV10", "starting_structure": "a calculated one from the Alexandria database"}, "values": {"electron_mass_mₑ": 1.5, "electron_masses_by_direction_mₑ": {"in the ab plane": 1.6, "along c": 1.4}, "electron_density_of_states_mass_mₑ": 4.6, "effective_density_of_conduction_states_at_300_K_per_cm3": 2.5e+20, "conduction_bottom_at": "near k = (0.54, −0.26, 0.18)", "distance_to_the_next_conduction_band_eV": 0.0, "hole_mass_mₑ": 1.8, "hole_masses_by_direction_mₑ": {"in the ab plane": 1.7, "along c": 2.0}, "hole_density_of_states_mass_mₑ": 1.6, "effective_density_of_valence_states_at_300_K_per_cm3": 5.2e+19, "valence_top_at": "Γ", "distance_to_the_next_valence_band_eV": 0.02}, "ground_state": {"method": "r²SCAN+rVV10", "program": "dft", "energy_above_hull_meV_per_atom": 84, "magnetic_order": "none"}, "notes_on_the_results": {"notes": ["With spin–orbit coupling the conduction bottom is at Γ, so the electrons' masses may differ from these."]}, "run_times": {"this_property": ["r²SCAN+rVV10 single point with band energies, 5 runs (18 atoms, 32 k-points): from 6 s (bands at 24 k-points) to 37 s (bands at 320 k-points) on 16 vCPUs (AMD EPYC), summing to 1.7 min.", "r²SCAN+rVV10 single point with band energies (18 atoms, 32 k-points, bands at 1 k-point): 11 s on 4 vCPUs (AMD EPYC).", "BoltzTraP2, band interpolation and Boltzmann transport (18 atoms, 8 bands, 323 irreducible k-points): 4 s on 4 vCPUs (Intel Xeon).", "Together these used 28 vCPU-minutes."]}}